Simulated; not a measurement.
{"formula": "Ag7SiF12", "space_group": "R-3", "property": "plasma frequency and Fermi velocity", "method": {"name": "r²SCAN", "program": "The DFT code and BoltzTraP2 26.3.1", "known_error": "In our tests on 28 metals, its plasma frequencies missed the measured ones by 13% in the median and were mostly too high, most of all in the magnets Fe and FeSn, at 1.7 and 2.6 times the measured."}, "notes": ["BoltzTraP2 interpolated the bands from 366 irreducible k-points. The sums over the Fermi surface are at 300 K, without spin–orbit coupling. The plasma frequency is Drude's, unscreened. All electrons are taken to have one mean free path λ, which isn't calculated. Correlations that make electrons heavier are left out.", "These are the figures of the magnetic order that is given, and can change much with that order.", "The remaining notes are on the crystal's structure and ground state.", "Without a U, r²SCAN can turn an insulating oxide or halide with moments into a metal.", "r²SCAN can give a metal moments that are too large, or that the real one lacks, and can choose the wrong order."], "caution": "The crystal's structure or ground state is in some doubt; see the notes after the results.", "values": {"plasma_frequency_eV": 0.88, "rms_fermi_velocity_1e5_m_per_s": 1.46, "resistivity_times_mean_free_path_1e-16_ohm_m2": 99.8, "lowest_plasma_frequency_eV": 0.8, "highest_plasma_frequency_eV": 1.01, "resistivity_times_mean_free_path_along_best_axis_1e-16_ohm_m2": 77.4, "resistivity_times_mean_free_path_along_worst_axis_1e-16_ohm_m2": 117, "spin_polarisation_of_current_percent": -91}, "structure": {"cell": {"a": 12.475, "c": 6.453}, "sites": [["Ag", "3a", 0, 0, 0], ["Ag", "18f", -0.0059, 0.4235, 0.1749], ["Si", "3b", 0, 0, 0.5], ["F", "18f", 0.0149, 0.1169, 0.6545], ["F", "18f", 0.0611, 0.4373, 0.7884]], "relaxed_in": "r²SCAN", "starting_structure": "a calculated one from the Alexandria database"}, "ground_state": {"method": "r²SCAN", "program": "dft", "energy_above_hull_meV_per_atom": 69, "magnetic_order": "ferromagnetic", "kind_of_order_is_decided_in_this_method": false}, "notes_on_the_results": {"notes": ["The plasma frequency is 0.80 eV in the ab plane and 1.01 along c, with a root mean square of 0.88.", "The resistivity times λ is 117 × 10⁻¹⁶ Ω m² in the ab plane and 77.4 along c, with a harmonic mean of 99.8.", "The mean plasma frequency is 0.18 eV for the majority spin and 0.86 eV for the minority spin, which add in squares. In these sums the two spins have 0.03 and 0.17 states per eV and atom, with root-mean-square velocities of 0.79 and 1.55 × 10⁵ m/s. With one relaxation time, the current's spin polarisation is 91%, in favour of the minority spin.", "The remaining notes are on the crystal's structure and ground state.", "The magnetic order is undecided, since the lowest states are too close to rank with confidence.", "The ground state's Fermi level lies about 0.3 eV below a gap of about 1.0 eV, with 1 hole between them for every 20 atoms."]}, "run_times": {"this_property": ["r²SCAN single point with band energies, 6 runs (20 atoms, 320 k-points, spin-polarised): from 34 s (bands at 60 k-points) to 1.7 min (bands at 320 k-points) on 16 vCPUs (AMD EPYC), summing to 6.5 min.", "BoltzTraP2, band interpolation and Boltzmann transport, 3 runs (20 atoms, 8 bands): from 4 s (366 irreducible k-points) to 7 s (146 irreducible k-points) on 4 vCPUs (AMD EPYC), summing to 18 s.", "Together these used 1.8 vCPU-hours."]}}